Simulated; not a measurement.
{"formula": "Y8P4Se3S", "space_group": "R-3m", "property": "orbital make-up of the electronic states", "method": {"name": "r²SCAN, with Löwdin's projections of the states", "program": "our DFT code", "known_error": "In our tests on 61 crystals, our DFT code and VASP agreed within 0.05 eV on a centre and 1 point on a share nine times in ten, but another choice of orbitals often changes a share by 10 to 60% of itself, and typically moves a centre by 0.1 eV, or by 0.3 for an early metal's d and 0.7 for a metal's p."}, "notes": ["Our DFT code projects the states on free atoms' orbitals, made orthogonal by Löwdin's method, and our own script averages over energy, so counts and shares are approximate.", "A shell's centre is the mean energy of the middle 80% of its filled states, over all its element's atoms, and its marks are the means around their 10% and 90% points. Its count includes its share of the bonds, so a formally empty shell has one too.", "Energies are from the Fermi level, and states are counted down to −17 eV. A shell may have gaps between its marks, so its centre is a mean and needn't be a level. Weight in a distant band can pull a mark far out, and the centre too.", "Densities of states are of both spins, and are converged to about 5%, except beside narrow peaks and in dips. Those at the Fermi level are averaged over about 0.1 eV, so beside a steep edge they take in its tail.", "The rest of the states lies in shells that aren't named, such as most elements' outer s, or in no orbital, as between the atoms. Most metals' empty p shells aren't projected on, so their neighbours' counts and shares take in part of that weight.", "The d shell of Y is wide enough to take in part of the neighbours' states, so its weight in the filled states and at the Fermi level can be too high.", "These states are calculated without spin–orbit coupling, which would split Se 4p."], "values": {"filled_shells": {"Y 4d": {"electrons_per_atom": 2.0, "centre_eV": null, "lower_mark_eV": null, "upper_mark_eV": -0.4}, "P 3p": {"electrons_per_atom": 4.0, "centre_eV": -3.4, "lower_mark_eV": -4.7, "upper_mark_eV": -2.7}, "Se 4p": {"electrons_per_atom": 4.7, "centre_eV": -4.74, "lower_mark_eV": -5.8, "upper_mark_eV": -3.4}, "S 3p": {"electrons_per_atom": 4.8, "centre_eV": -4.92, "lower_mark_eV": -5.8, "upper_mark_eV": -3.7}}, "states_at_the_fermi_level_per_eV_per_atom": 0.35, "mean_states_per_eV_per_atom_in_ranges_from_the_fermi_level": {"−1.5 to 0 eV": 0.17, "−0.3 to 0 eV": 0.32, "0 to 0.3 eV": 0.31, "0 to 1.5 eV": 0.45}, "shares_at_the_fermi_level_percent": {"Y 4d": 83, "P 3p": 5, "Se 4p": 4, "S 3p": 1, "the rest": 6}, "states_at_the_fermi_level_per_eV_per_atom_of_its_element": {"Y 4d": 0.58, "P 3p": 0.072, "Se 4p": 0.084, "S 3p": 0.074}}, "structure": {"cell": {"a": 8.021, "c": 19.932}, "sites": [["Y", "6c", 0, 0, 0.2573], ["Y", "18h", 0.1645, 0.8355, 0.5894], ["P", "3a", 0, 0, 0], ["P", "9e", 0.5, 0, 0], ["Se", "9d", 0.5, 0, 0.5], ["S", "3b", 0, 0, 0.5]], "relaxed_in": "r²SCAN", "starting_structure": "a calculated one from the Alexandria database"}, "ground_state": {"method": "r²SCAN", "program": "our DFT code", "energy_above_hull_meV_per_atom": 4, "magnetic_order": "none"}, "notes_on_the_results": {"notes": ["Part of Y 4d lies far down, among the s bands, which pull its lower mark down to −10.0 eV, and can pull its centre too, which comes out at −3.83 eV, so neither is given as a value.", "Within 1.5 eV of the Fermi level the density of states, per eV and atom and averaged over about 0.1 eV, is highest (0.71) at the upper end of that range. Within 1.5 eV of the Fermi level it is lowest (0.015) at the lower end of that range."]}, "run_times": {"this_property": ["Our DFT code, r²SCAN single point with density of states (16 atoms, 6×6×6 k-mesh, 10×10×10 k-mesh for the density of states): 35 s on 16 vCPUs (AMD EPYC)."]}}